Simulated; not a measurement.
{"formula": "Na4La3CeS8", "space_group": "R-3m", "property": "refractive index and optical absorption", "method": {"name": "r²SCAN+rVV10 by independent particles, moved to HSE06's gap, without excitons, local fields, phonons or spin–orbit coupling", "program": "dft", "known_error": "We have no test on magnets, and in our tests on 54 other crystals with direct gaps over 1.2 eV, it missed the refractive index measured below the gap by 3% on average."}, "notes": ["Spin–orbit coupling, which is left out, splits a partly filled f shell, and may change the gap and this spectrum markedly.", "The onsets share the error of HSE06's gap. We have no test on such magnets, and in our tests on 44 magnetic insulators of 3d metals HSE06 missed the measured gap by 0.7 eV on average.", "The remaining notes are on the crystal's structure and ground state.", "r²SCAN leaves the 4f electron of trivalent Ce at the Fermi level, which can make an insulator a metal. A partly filled 4f shell has several states in r²SCAN, and a calculation can end in one that is up to 0.1 eV per atom above the lowest.", "r²SCAN+rVV10 can choose the wrong magnetic order, or give one to a crystal that really has none."], "caution": "Some of these results are doubtful; see the notes after them.", "structure": {"cell": {"a": 8.39, "c": 19.649}, "sites": [["Na", "3a", 0, 0, 0], ["Na", "9e", 0.5, 0, 0], ["La", "9d", 0.5, 0, 0.5], ["Ce", "3b", 0, 0, 0.5], ["S", "6c", 0, 0, 0.2465], ["S", "18h", 0.1654, 0.8346, 0.5795]], "relaxed_in": "r²SCAN+rVV10", "starting_structure": "a calculated one from the Alexandria database"}, "values": {"refractive_index_at_long_wavelengths": 2.06, "electronic_permittivity": 4.26, "refractive_index_at_589_nm": 2.12, "refractive_index_at_589_nm_by_polarisation": {"across c": 2.16, "along c": 2.05}, "birefringence_at_long_wavelengths": 0.1, "birefringence_at_589_nm": 0.112, "abbe_number": 26, "onset_of_direct_absorption_at_1_per_μm_eV": 3.95, "onset_above_band_gap_eV": 1.01, "onset_of_direct_absorption_at_10_per_μm_eV": 5.36, "direct_absorption_at_589_nm_per_μm": 0, "efficiency_of_an_ideal_solar_cell_0.5_μm_thick_by_direct_absorption_percent": 2.1}, "ground_state": {"method": "r²SCAN+rVV10", "program": "dft", "energy_above_hull_meV_per_atom": 0, "magnetic_order": "ferromagnetic", "kind_of_order_is_decided_in_this_method": false}, "notes_on_the_results": {"notes": ["Every transition is moved up by 2.09 eV, which makes the least direct gap 2.94 eV, as in HSE06. That is also its band gap. The calculated cell is nearly 4 copies of a smaller one, whose bands it folds together, so the least direct gap here may be an indirect gap of that smaller cell.", "The transition across r²SCAN+rVV10's least direct gap, at Γ in this cell's folded zone, is weak: its Kane energy 2|p|²/m is 0.04 eV, as a mean over polarisations (0.05 across c and 0.02 along c). That is summed over the 3 transitions within about 0.03 eV of the lowest. The first transition at that point whose mean Kane energy is 1 eV or more lies 2.44 eV higher.", "Direct absorption that is under 1 per μm, but can still matter in a thick piece, begins at the least direct gap of 2.94 eV.", "Some polarisation reaches 1 per μm at 3.55 eV, but from 4.02 to 5.20 eV none does, and only at 5.22 eV do they all. By axis, it is first reached at 3.55 eV across c and 5.21 eV along c. In between, the strongest absorption falls back to 0.06 per μm, at 4.68 eV.", "Up to 10 eV, the mean ε₂, smoothed by 0.1 eV, has peaks of 6.3 at 6.1 eV, 5.9 at 6.8 eV and 8.4 at 8.7 eV.", "Sunlight (AM1.5G) offers 2.2 mA/cm² above the band gap of 2.94 eV, of which a film 500 nm thick on a mirror, with no reflection at its front, absorbs 0.9. With only the radiative loss of a perfect absorber with that gap, a film's efficiency would be 2.1%. That is as uncertain as the absorption near the edge.", "The shift exceeds the gap that it corrects, so the strength of the absorption near the edge is uncertain. Where that absorption is strong, the index is uncertain too, even at long wavelengths. In a magnet one shift for all transitions is crude, and those within an ion's own shell, which colour many such crystals, are missing. r²SCAN+rVV10 misplaces the f levels of La and Ce, so the transitions from or to them are unreliable.", "A weaker band lies below the main absorption, and the onset at 1 per μm may be either's.", "The remaining notes are on the crystal's structure and ground state.", "The magnetic order is undecided, since the lowest states are too close to rank with confidence. The spins lie 8.1 Å or more apart and hardly couple, so they would be paramagnetic at all but the lowest temperatures.", "Beside the open 4f shell of trivalent Ce, the gap in r²SCAN+rVV10 usually opens at the 4f levels, and one of this size was typically a third of HSE06's in our tests."]}, "run_times": {"this_property": ["HSE06 single point with band energies (16 atoms, 3×3×3 k-mesh, bands at 4 k-points, spin-polarised): 4.7 min on 16 vCPUs (Intel Xeon).", "r²SCAN+rVV10 single point with independent-particle optics, 2 runs (16 atoms, 128 k-points, spin-polarised): 65 s (1 k-point for the optics, 73 empty bands) and 16 min (121 empty bands, k·p interpolation between the k-points) on 16 vCPUs (Intel Xeon).", "Together these used 5.7 vCPU-hours."]}}